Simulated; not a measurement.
{"formula": "AcAg4Cd2", "space_group": "I4/mmm", "property": "relaxed structure and formation energy", "method": {"name": "r²SCAN", "program": "dft", "known_error": "On alloys and other crystals with few anions or none in our tests, it missed measured formation enthalpies by 0.05 eV per atom and volumes by 1.5% on average."}, "notes": ["A learned potential took the relaxation's first steps, and DFT finished it. No distortion of lower symmetry was looked for, except any that an order of spins or orbitals brings, so the crystal may be unstable against one.", "The values with spin–orbit coupling rest on a further run, with no atom moved. All the others leave it out.", "The hull is built from a list of measured and predicted phases of these elements, in the same method. Most of those were relaxed by a learned potential and then loosely by DFT, which in a few left the potential's cell as it was.", "In our tests the cohesive energies of 22 transition metals missed by 0.4 eV per atom on average, and a compound carries its elements' errors in proportion.", "The states at the Fermi level are averaged over about 0.1 eV.", "The formation energy is relative to fcc Ac, fcc Ag and hcp Cd.", "Our list of phases has no other structure of this formula, so none was compared.", "Actinium has no stable isotope, so this crystal is radioactive."], "values": {"formation_energy_eV_per_atom": -0.24, "energy_above_hull_meV_per_atom": 0, "cohesive_energy_eV_per_atom": 2.69, "band_gap_eV": 0.0, "states_at_fermi_level_per_eV_per_atom": 0.47, "unenhanced_sommerfeld_coefficient_mJ_per_K2_per_mol_of_atoms": 1.1, "density_g_per_cm3": 9.67, "volume_Å3_per_atom": 21.68, "magnetic_order": "none", "formation_energy_with_spin_orbit_eV_per_atom": -0.24, "band_gap_with_spin_orbit_eV": 0.0, "states_at_fermi_level_with_spin_orbit_per_eV_per_atom": 0.47, "dimensions_of_bonding": 3, "is_polar": false, "nearest_neighbours_Å": {"Ag–Ag": 2.79, "Cd–Cd": 2.83, "Ac–Ag": 3.2}, "neighbours": {"Ac": "12 Ag (4 at 3.20 and 8 at 3.45 Å)", "Ag": "4 Ag (2 at 2.79 and 2 at 3.09 Å), 4 Cd at 3.01 Å and 3 Ac (1 at 3.20 and 2 at 3.45 Å)", "Cd": "2 Cd at 2.83 Å and 8 Ag at 3.01 Å"}, "shortest_distances_of_other_pairs_Å": {"Ac–Cd": 3.92}, "lowest_mixture_of_other_formulas": [{"formula": "Ac2Ag9Cd3", "space_group": "C222", "share_of_atoms": 0.871, "formation_energy_eV_per_atom": -0.225, "structure_is_by_analogy": true}, {"formula": "AcAg2Cd9", "space_group": "I4_1/amd", "share_of_atoms": 0.071, "formation_energy_eV_per_atom": -0.218, "structure_is_from": "Alexandria"}, {"formula": "Ac3Cd11", "space_group": "Immm", "share_of_atoms": 0.059, "formation_energy_eV_per_atom": -0.335, "structure_is_from": "Alexandria"}], "energy_above_that_mixture_meV_per_atom": -9}, "structure": {"cell": {"a": 7.318, "c": 5.668}, "sites": [["Ac", "2a", 0, 0, 0], ["Ag", "8h", 0.3092, 0.3092, 0], ["Cd", "4d", 0, 0.5, 0.25]], "relaxed_in": "r²SCAN", "before_relaxation": {"source": "a calculated one from the Alexandria database", "space_group": "I4/mmm", "cell": {"a": 7.385, "c": 5.718}, "sites": [["Ac", "2a", 0, 0, 0], ["Ag", "8h", 0.3086, 0.3086, 0], ["Cd", "4d", 0, 0.5, 0.25]]}}, "notes_on_the_results": {"notes": ["The relaxed crystal is itself among the listed phases, one from Alexandria.", "No lower state came from starting with parallel spins."]}, "run_times": {"relaxation_and_ground_state": ["The learned potential PET-MAD, first guess at the structure, which DFT may not use (7 atoms): 15 s on 4 vCPUs (AMD EPYC).", "r²SCAN single point, 5 runs (7 atoms): from 11 s (6×6×6 k-mesh, light settings) to 51 s (6×6×6 k-mesh, spin-polarised, light settings) on 4 vCPUs (Intel Xeon), summing to 2.4 min.", "r²SCAN relaxation (7 atoms, 256 k-points, 4 steps): 85 s on 4 vCPUs (Intel Xeon).", "r²SCAN relaxation (7 atoms, 9×9×9 k-mesh, 4 steps): 47 s on 16 vCPUs (Intel Xeon).", "r²SCAN single point with band energies (7 atoms, 7×7×7 k-mesh, bands at 149 k-points): 49 s on 4 vCPUs (Intel Xeon).", "r²SCAN single point with density of states (7 atoms, 5×5×5 k-mesh, 10×10×10 k-mesh for the density of states): 23 s on 4 vCPUs (Intel Xeon).", "r²SCAN+SOC single point with density of states (7 atoms, 5×5×5 k-mesh, 10×10×10 k-mesh for the density of states): 97 s on 16 vCPUs (Intel Xeon).", "Together these used 60 vCPU-minutes."]}}